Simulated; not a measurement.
{"formula": "Na2ZrTe2Se", "space_group": "C2/m", "property": "electric field gradients and quadrupole couplings", "method": {"name": "r²SCAN+rVV10", "program": "dft", "known_error": "In our tests on 74 crystals, 83 quadrupole couplings of various elements lay typically 10% from the measured ones, and within 25% four times in five, though small ones can be far off."}, "notes": ["The gradients are for atoms at rest. Vzz is the tensor's principal value of largest size. A coupling is the size of eQVzz/h, for the isotope's tabulated quadrupole moment Q (Stone, IAEA, INDC(NDS)-0833, 2021). A site's number counts its element's sites in the structure's order.", "Spin–orbit coupling is left out, which can move the gradients at and beside Te. In our tests it moved some heavy elements' by next to nothing, and Bi's in Bi₂Se₃ by over half.", "The remaining notes are on the crystal's structure and ground state.", "Without spin–orbit coupling, a narrow gap in r²SCAN+rVV10 of a compound of Sb, Te, Hg or Tl can be too wide as well as too narrow.", "With spin–orbit coupling a gap in r²SCAN+rVV10 is usually too narrow, so it needn't be nearer the real one than the gap without."], "caution": "Some of these results are doubtful; see the notes after them.", "structure": {"cell": {"a": 7.343, "b": 12.553, "c": 7.544, "beta": 108.9}, "sites": [["Na", "2a", 0, 0, 0], ["Na", "2d", 0, 0.5, 0.5], ["Na", "4g", 0, 0.3537, 0], ["Zr", "4h", 0, 0.1562, 0.5], ["Te", "8j", 0.2444, 0.1801, 0.266], ["Se", "4i", 0.2097, 0, 0.7171]], "relaxed_in": "r²SCAN+rVV10", "starting_structure": "a calculated one from the Open Quantum Materials Database"}, "values": {"sites": {"Na1": {"Vzz_1e21_V_per_m2": -0.23, "asymmetry": 0.5, "Vzz_axis": "at 14° to its shortest bond (to Se)", "isotope": "23Na", "quadrupole_coupling_size_MHz": 0.586, "highest_NQR_line_MHz": 0.305}, "Na2": {"Vzz_1e21_V_per_m2": 0.42, "asymmetry": 0.02, "Vzz_axis": "towards a neighbouring Se", "isotope": "23Na", "quadrupole_coupling_size_MHz": 1.05, "highest_NQR_line_MHz": 0.523}, "Na3": {"Vzz_1e21_V_per_m2": -0.189, "asymmetry": 0.08, "Vzz_axis": "at 37° to its shortest bond (to Se)", "isotope": "23Na", "quadrupole_coupling_size_MHz": 0.474, "highest_NQR_line_MHz": 0.238}, "Zr": {"Vzz_1e21_V_per_m2": -1.24, "asymmetry": 0.24, "isotope": "91Zr", "quadrupole_coupling_size_MHz": 5.26, "highest_NQR_line_MHz": 1.56}, "Te": {"Vzz_1e21_V_per_m2": -7.0, "asymmetry": 0.14}, "Se": {"Vzz_1e21_V_per_m2": 1.88, "asymmetry": 0.9}}}, "ground_state": {"method": "r²SCAN+rVV10", "program": "dft", "energy_above_hull_meV_per_atom": 11, "magnetic_order": "none"}, "notes_on_the_results": {"notes": ["Where the asymmetry is near 1, Vzz's sign and axis say little."]}, "run_times": {"this_property": ["r²SCAN+rVV10 single point with electric field gradients (12 atoms, 5×5×5 k-mesh): 18 s on 16 vCPUs (Intel Xeon)."]}}